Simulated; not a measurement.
{"formula": "SrSiTeO6", "space_group": "P-31c", "property": "band gap", "method": {"name": "HSE06, without phonons or spin–orbit coupling, but for the values that name the coupling", "program": "dft", "known_error": "In our tests on crystals other than halides to which it gave 4 to 6 eV, HSE06 missed 14 measured band gaps by 0.4 eV on average, nearly always too narrow, and 28 edges of absorption by as much, either way."}, "notes": ["HSE06's band edges were sought on its k-mesh, at points where the ground state's bands lie at or near their edges, and where its own levels pointed to a narrower gap. So a place that symmetry doesn't fix is usually taken from those bands, and is only rough.", "The change that spin–orbit coupling makes to the gap is from HSE06 made self-consistent with it.", "Coordinates of k are in the reciprocal axes of the conventional cell."], "structure": {"cell": {"a": 4.953, "c": 10.873}, "sites": [["Sr", "2b", 0, 0, 0], ["Si", "2c", "1/3", "2/3", 0.25], ["Te", "2d", "2/3", "1/3", 0.25], ["O", "12i", 0.0189, 0.3913, 0.1542]], "relaxed_in": "r²SCAN", "starting_structure": "a calculated one from the Alexandria database"}, "values": {"band_gap_eV": 5.45, "gap_type": "indirect", "valence_top_at": "near k = (0.25, 0.25, 0.5)", "conduction_bottom_at": "Γ", "least_direct_gap_eV": 5.56, "least_direct_gap_at": "Γ", "band_gap_with_spin_orbit_eV": 5.45, "least_direct_gap_with_spin_orbit_eV": 5.56}, "ground_state": {"method": "r²SCAN", "program": "dft", "energy_above_hull_meV_per_atom": 8, "band_gap_eV": 4.3, "band_gap_with_spin_orbit_eV": 4.3, "magnetic_order": "none"}, "run_times": {"this_property": ["HSE06 single point with band energies (18 atoms, 32 k-points, bands at 1 k-point): 16 s on 16 vCPUs (AMD EPYC).", "HSE06+SOC single point with band energies (18 atoms, 32 k-points, bands at 1 k-point): 1.9 min on 16 vCPUs (AMD EPYC).", "Together these used 35 vCPU-minutes."]}}